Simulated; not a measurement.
{"formula": "Ba3Nb4O12", "space_group": "Im-3m", "property": "optical response and colour of a metal", "method": {"name": "r²SCAN", "program": "dft", "known_error": "In our tests on 21 metals, its reflectance near 633 nm missed the measured one by 4 percentage points in the median, but by 19 to 28 in copper, TiN and AuAl₂, and in an earlier test by 38 in VN."}, "notes": ["The spectrum is that of independent particles, without local fields or spin–orbit coupling. The free electrons' damping isn't calculated, but taken as 0.1 eV. The transitions between bands are smeared by 0.1 eV, and their lifetimes, which would smooth peaks and dips, are left out.", "A reflectance is a flat surface's at normal incidence, and the colour is that of its mirror reflection in daylight. They and ε are means over polarisations. The film is free-standing and has that mean ε, and the sunlight is AM1.5G. The sphere is far smaller than the wavelength, and a value for a range is a mean over photon energy. The dip is the lowest clear local minimum from 390 to 750 nm, and its place is only rough.", "Correlation, which makes the electrons of a narrow d band heavier, is left out, so the real plasma energies are probably lower.", "The lowest plasmon is taken as the first energy at which ε₁ rises through zero with an ε₂ under 2, or under 5 if that zero is sharp. The strongest peak of energy loss can lie far higher."], "structure": {"cell": {"a": 8.104}, "sites": [["Ba", "6b", 0, 0.5, 0.5], ["Nb", "8c", 0.25, 0.25, 0.25], ["O", "24h", 0, 0.2541, 0.2541]], "relaxed_in": "r²SCAN", "starting_structure": "a calculated one from the Alexandria database"}, "values": {"unscreened_plasma_energy_of_free_electrons_eV": 3.59, "lowest_plasmon_eV": 1.75, "interband_onset_eV": null, "width_of_clear_window_above_plasmon_eV": 2.18, "reflectance_percent": {"450 nm": 9, "550 nm": 4, "633 nm": 0, "650 nm": 1}, "permittivity_at_633_nm": {"ε1": 1.1, "ε2": 0.2}, "dip_in_reflectance": {"wavelength_nm": 640, "reflectance_percent": 0}, "interband_ε2": {"0.5 eV": 5.6, "0.75 eV": 1.5, "1 eV": 0.44, "1.25 eV": 0.18, "1.5 eV": 0.09, "2 eV": 0.03, "3 eV": 0.02, "5 eV": 4.9}, "colour_CIELAB": {"L*": 22, "a*": -5, "b*": -23, "C*": 23}, "sunlight_absorbed_by_an_opaque_piece_percent": 55, "daylight_through_a_10_nm_film_percent": 98, "absorption_of_a_small_sphere_in_water_um2_per_um3": {"400 to 700 nm": 1.2, "700 to 1350 nm": 38}, "mean_interband_ε2_from_800_to_2500_nm": 1.1}, "ground_state": {"method": "r²SCAN", "program": "dft", "energy_above_hull_meV_per_atom": 11, "magnetic_order": "none"}, "notes_on_the_results": {"notes": ["With the transitions between bands, the lowest plasmon lies at 1.75 eV, where the mean ε₁ rises through zero and ε₂, with the free electrons' part, is 0.29.", "Up to 8 eV, the mean ε₂ of the transitions between bands has a local peak of 7.3 at 5.7 eV. It is already over 1 at 0.3 eV, the lowest energy that is looked at, so no onset is given. But it falls under 1 higher up. Counting only energies below 5 eV, it stays there longest from 0.83 eV, and that stretch ends at 3.93 eV. It stays under 1 from the plasmon up to 3.93 eV, which is a clear window of 2.18 eV.", "Between 0.5 and 5 eV, a small sphere of it in water absorbs with its most prominent peak at 1.35 eV, where its cross-section for each volume is 219 μm² per μm³ and ε is −3.5 + 0.65i. The sphere's plasmon needs ε₁ near −3.5 and a small ε₂."]}, "run_times": {"this_property": ["r²SCAN single point with independent-particle optics (19 atoms, 6×6×6 k-mesh, 118 empty bands): 37 min on 4 vCPUs (AMD EPYC)."]}}